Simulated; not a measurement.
{"film": "amorphous In–Zn oxide (In:Zn = 1:2)", "defect": "one added F", "series": "Added F atoms in amorphous In–Zn oxide (In:Zn = 1:2), from site to site", "method": "Plane-wave PAW DFT in our DFT code, at the one k-point (¼, ¼, ¼) and at the film's own fixed lattice. r²SCAN found the structures, with the middle of a smooth cutoff at 330 eV in the searches and then at 540 eV. HSE06, DD-PBE0 and HISS are single points at those structures, at 510 eV. DD-PBE0 has 1/ε∞ = 0.249 of exact exchange, by the film's calculated ε∞, and HISS is a double range-separated hybrid. An even number of electrons was relaxed without spin, and then tested for a lower magnetic state in r²SCAN, but not in the hybrids. \"HSE06, relaxed\" is no single point, but has each structure converged again in HSE06. At each charge DFT relaxed starting structures about the site. Where a first round of those gave a form of the wanted sort, with an even number of electrons, a learned potential proposed more. The lowest form of that sort was taken, which needn't be the lowest in the cell. Where hops were searched, it then settled, step by step, into any lower minimum that it reaches with its charge kept, either over less than 0.2 eV or, if that minimum is no hop away, by a way no higher than its lowest hop. The film wasn't annealed about it. Only the ion F⁻ was searched, between the film's atoms or in the place of an O that it pushes out. The first starts lay within about 3.5 Å of the chosen O, and were followed wherever they relaxed to. A formation energy has the Fermi level at the same method's conduction edge, counts F from ½F₂ at rest, and has Kumagai and Oba's correction for a charge's images. The edges are from a 2×2×2 mesh through Γ. Electrons that spread over more than a quarter of the atoms are the band's, and give no value. Atoms' charges and spins, lengths and harmonic wavenumbers are r²SCAN's, the last with all but the defect's own atoms held. A free energy adds the ideal gases, those atoms' modes and an O₂'s spin states, less the chosen O's three modes for each O of the film that those atoms include or replace, and no other change in the film's vibrations or edges. To see whether the glass itself had relaxed, each of r²SCAN's forms was undone and relaxed, which can miss a gain. A form one hop away wasn't, and may include one. It's the end of a hop that was recorded, and others may end lower. In, Ga and Zn count as bonded to O, F or N within 2.65, 2.35 and 2.5 Å, and to Cl within 0.35 more. Two anions are bonded within 2.1 Å, or 2.3 with Cl. A metal's count of O leaves out an added O₂. Its bond to O is broken or made if it passes that length by 0.15 Å on both sides. Coordinates are in Å from the middle of the defect's anions, or from the O that has most of a lone hole, as are a form's distances to the chosen site and to other forms. The film's change leaves out any atom that is added or taken out, with its bonds.", "film's_making": "The film is modelled by 7 cubic, periodic and stoichiometric cells of 156 atoms, with no surface and no hydrogen of their own. A learned potential cooled each from a melt, at 10 K/ps from 1,900 to 700 K, at no pressure. 1 more of this film's cells was dropped for beginning to crystallise. r²SCAN relaxed the cells to zero pressure, though a cube keeps a shear stress of about 1 GPa, and aged them: it put a vacancy (neutral, and +2) or a proton at each O, or a hydride beside each metal atom, relaxed, undid that and relaxed again, and kept any form that was over 0.04 eV lower with no O–O or metal–metal bond. A wider search can still find lower ones. A sputtered or ALD film isn't made so, and its structure may differ.", "known_errors": "At 30 sites of ten such defects in three compositions, r²SCAN's search was repeated with up to twice the starts and other random shakes. Of their 55 forms, 51 kept their energy within 0.05 eV. The other four differed by 0.3 to 0.5 eV (20 to 35% of r²SCAN's mean gap), two each way, so a search can miss a lower form. In cells four times as large, relaxed again in r²SCAN at the lower cutoff and with no new search, 55 formation energies moved by 0.13 eV, and 39 levels by 0.12 (root mean squares; both about 9% of that gap). Those of charged added O, of two holes and of two trapped electrons moved by up to 0.5. At the same structures, 16 r²SCAN levels differed in VASP by 0.04 eV, and 47 formation energies by 0.08 (root mean squares; 3 and 6% of that gap).", "lab_check": "No energy or level of this defect in an amorphous film was compared with a measurement, so those and their trends with composition are unchecked. In crystals, the enthalpies of making ZnF₂ and GaF₃ from their metals' oxides and F₂, with O₂ given off, were compared with measured ones, at 298 K and with r²SCAN's harmonic modes. HSE06's were 2.5% off (0.05 eV for each F; a root mean square), within our bar of 0.2 eV, r²SCAN's and DD-PBE0's 3%, and HISS's 6%. HSE06's gap of amorphous InGaZnO₄ is 21% under measured ones, and DD-PBE0's and HISS's are 8 to 9% over.", "cell": {"atoms": "In24 Zn48 O84", "side_Å": 12.61, "film's_density_g/cm³": 6.17}, "site": "cell 6, site 146, an O that was chosen at random, apart from its cell's others", "cell's_gap_eV": {"r²SCAN": 1.11, "HSE06": 2.24, "DD-PBE0": 2.92, "HISS": 3.13, "HSE06, relaxed": 2.27}, "calculated_static_permittivity_in_the_correction": 14.1, "charges": [{"charge": "−1", "starting_structures": "45", "it_is": "a fluoride ion", "its_anions": [{"atom": "F", "its_metals_(and_how_many_O_each_has)": "Zn at 2.08 Å (3 O), Zn at 2.26 Å (4 O), Zn at 2.29 Å (5 O), Zn at 2.31 Å (4 O)", "Bader_charge_e": -0.8}], "from_the_chosen_site_Å": 5.23, "film's_change": {"furthest_move": "Zn by 0.46 Å"}, "atoms_within_3.5_Å_xyz": "F 0.00 0.00 0.00; Zn 1.30 -0.53 -1.54; Zn -1.71 -0.96 -1.14; Zn -1.43 1.71 0.52; Zn 0.90 1.16 1.78; O 0.55 2.60 0.44; O 1.70 -0.63 2.00; O -0.17 -1.58 -2.18; O -2.70 0.31 0.06; O 0.83 1.14 -2.47; Zn 2.42 -1.79 0.52; O -0.84 1.44 2.65; In 0.37 2.99 -1.73; O 1.34 -3.22 0.00", "its_own_atoms'_wavenumbers_cm⁻¹": [294, 232, 200], "formation_energy_eV": {"r²SCAN": -2.74, "HSE06": -2.69, "DD-PBE0": -3.0, "HISS": -3.23, "HSE06, relaxed": -2.71}, "of_which_the_images'_correction_in_r²SCAN_eV": 0.11, "to_add_for_a_free_energy_eV": {"against": "1 bar of F₂", "100 °C": 0.31, "250 °C": 0.43}}], "note_on_the_runs": "A run of rough relaxations has up to four, with the time of all and the steps of the longest.", "run_times": ["rough r²SCAN relaxations of a search, in our DFT code, 14 runs (156 to 157 atoms): 70 to 1,358 s each on 4 vCPUs (AMD EPYC, Intel Xeon).", "relaxations with a learned potential, and not DFT (157 atoms): 6 s on one shared H100.", "r²SCAN relaxation and single point, in our DFT code (157 atoms): 141 s on 8 vCPUs (AMD EPYC).", "single points in HSE06, DD-PBE0, HISS, with the search for lower states, in our DFT code (157 atoms): 62 s on one H100.", "HSE06 relaxation and single point, in our DFT code (157 atoms): 37 s on one H100.", "r²SCAN force constants by finite differences, in our DFT code, 2 runs (156 to 157 atoms): 187 to 203 s each on 8 vCPUs (AMD EPYC).", "the molecule F₂ in each method, with its modes, in our DFT code (2 atoms): 186 s on 8 vCPUs (AMD EPYC).", "r²SCAN relaxation and single point, in our DFT code (156 atoms): 10 s on one H200.", "single points in HSE06, DD-PBE0, HISS, with the search for lower states, in our DFT code (156 atoms): 33 s on one H200.", "HSE06 relaxation and single point, in our DFT code (156 atoms): 28 s on one H200.", "single points in r²SCAN, HSE06, DD-PBE0, HISS, with the search for lower states, in our DFT code (156 atoms): 98 s on one H200.", "single points in HSE06, with the search for lower states, in our DFT code (156 atoms): 31 s on one H200."]}